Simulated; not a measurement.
{"formula": "Sc2Mn4Fe3C3", "space_group": "C2/c", "property": "Bader charges", "method": {"name": "r²SCAN, with Bader's analysis of the density", "program": "our DFT code", "known_error": "In our tests on over 100 crystals, our DFT code's and VASP's mean charges of an element differed by 0.01 e in the median, and by about 0.3 e at most, in perchlorates, where our DFT code's match a calculation with all the electrons."}, "notes": ["A Bader charge is not an oxidation state: in a salt it's usually smaller, and in an alloy it also counts how the atoms share the space.", "Our own script averages the atoms' charges, and gives any maximum of the density on a bond between two like atoms of a non-metal or metalloid to those atoms.", "Electrons between the atoms, as in an electride, count as an atom's unless the density has a maximum there.", "The remaining notes are on the crystal's structure and ground state.", "r²SCAN puts the magnetic metals Cr, Fe and Co too low in energy beside many of their compounds, so one that has been made can seem unstable, most of all where that element is among its competing phases.", "r²SCAN can give a metal moments that are too large, or that the real one lacks, and can choose the wrong order."], "structure": {"cell": {"a": 8.834, "b": 5.122, "c": 12.813, "beta": 103.8}, "sites": [["Sc", "8f", 0.04, 0.0814, 0.8791], ["Mn", "8f", 0.1094, 0.4053, 0.0772], ["Mn", "8f", 0.2293, 0.4215, 0.4229], ["Fe", "4e", 0, 0.4195, 0.25], ["Fe", "8f", 0.2476, 0.1611, 0.2513], ["C", "4c", 0.25, 0.25, 0], ["C", "8f", 0.0887, 0.2662, 0.5001]], "relaxed_in": "r²SCAN", "starting_structure": "a calculated one from the Open Quantum Materials Database"}, "values": {"mean_charges_e": {"Sc": 1.62, "Mn": 0.6, "Fe": -0.42, "C": -1.46}, "mean_basin_volumes_Å3": {"Sc": 10.1, "Mn": 10.5, "Fe": 15.7, "C": 10.5}}, "ground_state": {"method": "r²SCAN", "program": "our DFT code", "energy_above_hull_meV_per_atom": 68, "magnetic_order": "antiferromagnetic"}, "run_times": {"this_property": ["Our DFT code, r²SCAN single point with Bader charges (24 atoms, 300 k-points, spin-polarised): 5.4 min on 16 vCPUs (Intel Xeon)."]}}